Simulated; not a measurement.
{"formula": "TlNpO3", "space_group": "P4/mbm", "property": "relaxed structure and formation energy", "method": {"name": "r²SCAN", "program": "dft", "known_error": "On compounds of Pa to Cm in our tests, with or without rVV10, it missed over 50 measured formation enthalpies by 0.07 to 0.08 eV per atom and 147 volumes by 2.2% on average."}, "notes": ["A learned potential took the relaxation's first steps, and DFT finished it. No distortion of lower symmetry was looked for, except any that an order of spins or orbitals brings, so the crystal may be unstable against one.", "The values with spin–orbit coupling rest on a further run, with no atom moved and the spins started along c. All the others leave it out. With Pa to Cm we haven't tested the coupling's effect on the formation energy against measurement, and it can differ much between functionals and between programs.", "The hull is built from a list of measured and predicted phases of these elements, in the same method. Most of those were relaxed by a learned potential and then loosely by DFT, which in a few left the potential's cell as it was.", "In our tests the cohesive energies of Th to Cm missed by up to 1 eV per atom.", "Without spin–orbit coupling, which lowers free atoms of Tl, Pb, Bi and Po, the cohesive energy is too high.", "A label such as O1 counts that element's sites, in the structure's order.", "The formation energy is relative to hcp Tl, α-Np and O₂ molecules.", "A partly filled 5f shell has several states in r²SCAN, and a calculation can end in one that is up to 0.1 eV per atom above the lowest, with another gap and another ranking of the magnetic orders.", "The moments on neptunium are the spins alone, without the orbital moment, which opposes the spin and is usually as large or larger. The real moments on neptunium, and their order, may be quite different, or they may vanish.", "Neptunium has no stable isotope, so this crystal is radioactive.", "With spin–orbit coupling a gap in r²SCAN is usually too narrow, so it needn't be nearer the real one than the gap without.", "r²SCAN can choose the wrong magnetic order, or give one to a crystal that really has none."], "caution": "Some of these results are doubtful; see the notes after them.", "structure": {"cell": {"a": 6.131, "c": 4.349}, "sites": [["Tl", "2a", 0, 0, 0], ["Np", "2c", 0, 0.5, 0.5], ["O", "2d", 0, 0.5, 0], ["O", "4h", 0.2307, 0.7307, 0.5]], "relaxed_in": "r²SCAN", "before_relaxation": {"source": "a calculated one, made by putting other elements into a structure from the Materials Project or the Crystallography Open Database and relaxing it with the learned potential PET-OMat", "space_group": "P4/mbm", "cell": {"a": 6.149, "c": 4.341}, "sites": [["Tl", "2a", 0, 0, 0], ["Np", "2c", 0, 0.5, 0.5], ["O", "2d", 0, 0.5, 0], ["O", "4h", 0.2345, 0.7345, 0.5]]}}, "values": {"formation_energy_eV_per_atom": -2.554, "energy_above_hull_meV_per_atom": 43, "cohesive_energy_eV_per_atom": 5.55, "band_gap_eV": 0.59, "gap_is_direct": false, "least_direct_gap_eV": 0.85, "density_g_per_cm3": 9.94, "volume_Å3_per_atom": 16.35, "magnetic_order": "ferromagnetic", "kind_of_order_is_decided_in_this_method": false, "net_moment_μB_per_formula_unit": 2.0, "formation_energy_with_spin_orbit_eV_per_atom": -2.548, "band_gap_with_spin_orbit_eV": 0.47, "dimensions_of_bonding": 3, "is_polar": false, "nearest_neighbours_Å": {"Np–O": 2.0, "Tl–O": 3.07}, "neighbours": {"Tl": "12 O at 3.07 Å [TlO₁₂ cuboctahedron]", "Np": "6 O (2 at 2.00, 2 at 2.17 and 2 at 2.33 Å) [NpO₆ octahedron, uneven bonds]", "O1": "2 Np at 2.17 Å (180° apart) and 4 Tl at 3.07 Å", "O2": "2 Np at 2.00 and 2.33 Å (180° apart) and 4 Tl at 3.07 Å"}, "shortest_distances_of_other_pairs_Å": {"Tl–Np": 3.76}, "lowest_mixture_of_other_formulas": [{"formula": "Tl2NpO4", "space_group": "I4/mmm", "share_of_atoms": 0.7, "formation_energy_eV_per_atom": -2.129, "structure_is_by_analogy": true}, {"formula": "NpO2", "space_group": "Fm-3m", "share_of_atoms": 0.3, "formation_energy_eV_per_atom": -3.689, "structure_is_from": "the Materials Project"}], "energy_above_that_mixture_meV_per_atom": 43}, "notes_on_the_results": {"notes": ["Through its 12 O, Tl shares faces with 6 Tl and 8 Np, and corners with 12 Tl. Through its 6 O, Np shares faces with 8 Tl, and corners with 6 Np (Np–O–Np 180°).", "Another structure of this formula, one built by analogy with a form of TlUO₃, in space group I4/mmm, lies 45 meV per atom above the crystal.", "The relaxed crystal is itself among the listed phases, one built by analogy with a form of TlPuO₃.", "The magnetic order is undecided, since an order that lay near or below parallel spins in rougher runs has no final run on this structure.", "The gap depends on the magnetic order: on the k-points of the final runs in r²SCAN, an order with opposed spins at +1.7 meV per Np has a gap about 0.5 eV wider than the given order's.", "A distortion to a lower symmetry strains the crystal by up to 0.9%, which is averaged out in the structure that is given.", "The band gap is indirect, from a point near k = (0.33, 0.06, 0) to A. Both edges of the gap belong to the majority spin. The least direct gap within one spin lies at Γ. r²SCAN puts the filled 5f levels of neptunium too high and the empty ones too low, so the real gap may be much wider than r²SCAN's, as it was by 1.5 to 2 eV in our tests of three dioxides. Here k is in the reciprocal axes of the conventional cell.", "Spin–orbit coupling changes the gap by at most a third, and on average narrows the direct gaps by under a third of the least one, so the bands are taken not to be inverted by it."]}, "run_times": {"relaxation_and_ground_state": ["r²SCAN single point, 11 runs: from 20 s (10 atoms, 160 k-points, light settings) to 3.2 min (10 atoms, 250 k-points, spin-polarised) on 4 vCPUs (Intel Xeon), summing to 11 min.", "r²SCAN single point, 15 runs (spin-polarised): from 21 s (10 atoms, 160 k-points, light settings) to 2.2 min (20 atoms, 90 k-points, light settings) on 16 vCPUs, summing to 14 min.", "r²SCAN relaxation, 5 runs (spin-polarised): from 29 s (10 atoms, 512 k-points, 2 steps) to 3.2 min (20 atoms, 120 k-points, 4 steps) on 16 vCPUs, summing to 7.9 min.", "r²SCAN single point with band energies, 2 runs (10 atoms, 250 k-points, spin-polarised): 70 s (bands at 49 k-points) and 98 s (bands at 147 k-points) on 16 vCPUs (Intel Xeon).", "r²SCAN single point with band energies (10 atoms, 72 k-points, bands at 15 k-points, spin-polarised): 1.7 min on 4 vCPUs (Intel Xeon).", "r²SCAN+SOC single point with band energies, 2 runs (10 atoms, 72 k-points): 71 s (bands at 15 k-points) and 7.4 min (with a search for the band edges over many further k-points) on 16 vCPUs (Intel Xeon).", "Together these used 9.7 vCPU-hours."]}}